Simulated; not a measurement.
{"material": "amorphous Zr₄₇Al₂₉Ta₂₄ oxide", "nominal_atomic_percent": {"Al": 9.75, "O": 66.39, "Ta": 8.07, "Zr": 15.8}, "how_its_cells_were_made": "The learned potential PET-MAD-S 1.6 cooled 6 melts of about 101 atoms (starting temperature 3500 to 4300 K) at 77 to 94 K/ps, with its pressure corrected to DFT's, to 45% of their starting temperature, and then to 300 K in a few ps. VASP, in r²SCAN+rVV10 without spin, then relaxed each glass's atoms and volume at 0 K. Springs kept the hot anions from pairing. So fast a quench leaves more disorder than a real glass has, and the composition may really crystallise or unmix.", "cell": "Number 4 of 6. One cell's values scatter about the glass's.", "atoms_in_the_cell": {"Al": 10, "O": 67, "Ta": 8, "Zr": 16}, "structure": {"method": "A learned potential's quench, last relaxed in r²SCAN+rVV10 by our DFT code.", "cubic_cell_side_angstrom": 10.623, "positions_angstrom": {"Al": [[7.27, 8.42, 9.95], [1.28, 9.12, 2.86], [6.16, 7.3, 1.41], [2.9, 6.01, 6.47], [5.07, 3.55, 7.62], [9.62, 8.11, 0.7], [2.54, 3.31, 6.81], [9.56, 8.35, 3.86], [0.95, 8.9, 6.15], [4.54, 2.01, 4.92]], "O": [[4.23, 7.09, 5.52], [4.42, 0.18, 1.72], [10.05, 4.41, 3.16], [2.63, 1.39, 10.28], [2.93, 8.85, 3.98], [1.22, 2.04, 7.19], [8.42, 9.29, 4.77], [5.69, 2.47, 6.24], [7.43, 4.73, 3.93], [7.42, 7.44, 6.31], [0.4, 8.17, 10.31], [2.05, 10.32, 6.18], [6.23, 9.21, 0.75], [5.27, 3.09, 3.78], [8.6, 0.6, 8.26], [3.35, 4.66, 0.21], [3.92, 4.47, 6.52], [10.13, 0.65, 5.85], [0.46, 0.35, 9.09], [2.71, 5.28, 2.49], [5.51, 2.57, 1.02], [7.59, 1.66, 4.42], [7.9, 7.3, 0.68], [1.29, 0.54, 3.33], [8.67, 3.27, 6.27], [0.46, 8.87, 4.51], [3.31, 6.28, 8.27], [1.64, 7.38, 2.45], [2.89, 7.24, 10.56], [5.78, 5.29, 0.96], [10.06, 8.86, 2.26], [1.43, 4.69, 6.67], [2.2, 9.61, 1.36], [10.35, 8.74, 7.36], [0.72, 4.01, 0.86], [5.82, 8.71, 4.64], [10.09, 6.26, 1.08], [5.5, 7.42, 10.11], [1.96, 6.11, 4.78], [4.92, 0.34, 4.61], [7.01, 10.59, 6.35], [4.33, 10.52, 7.28], [7.07, 0.09, 2.55], [0.82, 5.75, 9.46], [2.85, 9.35, 9.19], [8.26, 7.44, 8.65], [9.84, 2.67, 9.34], [5.49, 4.77, 8.9], [7.05, 7.06, 2.97], [2.57, 2.75, 2.44], [8.81, 9.58, 10.46], [0.55, 2.93, 4.64], [9.54, 6.62, 4.05], [5.14, 0.22, 9.91], [8.4, 4.16, 0.91], [6.83, 9.39, 8.54], [2.9, 2.19, 5.37], [6.32, 2.55, 8.65], [3.62, 2.49, 8.02], [7.68, 1.5, 0.06], [4.81, 5.66, 3.58], [8.16, 4.76, 8.99], [10.5, 1.35, 1.14], [4.45, 7.68, 1.97], [6.64, 5.03, 6.37], [9.66, 5.78, 6.65], [2.12, 7.77, 6.77]], "Ta": [[1.17, 1.16, 5.15], [7.13, 3.3, 5.11], [6.18, 0.63, 0.94], [9.62, 0.7, 10.16], [3.27, 6.91, 3.49], [4.3, 5.91, 9.82], [6.87, 10.38, 4.4], [8.04, 5.93, 7.46]], "Zr": [[1.55, 6.0, 0.93], [9.75, 1.98, 7.38], [6.06, 0.61, 8.09], [0.47, 2.86, 2.44], [2.62, 0.95, 1.51], [8.36, 9.15, 7.16], [1.57, 7.71, 8.87], [6.77, 3.64, 10.36], [2.56, 0.71, 8.46], [9.95, 4.58, 10.1], [4.02, 9.26, 5.63], [8.55, 5.67, 2.38], [0.19, 5.12, 5.04], [4.39, 4.11, 2.19], [4.01, 9.07, 0.32], [6.23, 6.6, 4.8]]}}, "density": {"method": "The volume that VASP's r²SCAN+rVV10 gave after the learned potential's quench.", "known_error": "It was 4% from the measured density (root mean square) in 45 oxide glasses and dense films.", "g_per_cm3": 5.89}, "thermal_conductivity": {"method": "Calculated by the harmonic theory of Allen and Feldman, in r²SCAN+rVV10 without spin, by our plane-wave PAW DFT code. That relaxed the cell's atoms again at its volume, to 0.003 eV/Å, and found its force constants by perturbation theory, at 500 eV and Γ. They were interpolated to 4×4×4 wavevectors, with the long-ranged forces of the Born charges. A mode's diffusivity sums its couplings to the others by the heat flux, and we gave that sum's delta function a Gaussian's standard deviation of 1.2 meV, which is four spacings of the lower half of the modes. The modes have Bose–Einstein statistics, and the structure is frozen at every temperature. Anharmonicity, the long free paths of sound waves, any electrons' heat and a film's interfaces are left out.", "known_error": "It usually reads low, and it failed its check on films. For about 55 bulk oxide glasses at room temperature, it gave a median 0.8 of the measured value, and 0.65 to 1.1 for eight in ten. About a quarter of those were measured as diffusivities, which we multiplied by our own heat capacities. For 19 oxide and nitride films the median was 0.8 too, but that range was 0.5 to 1.6, and it predicted the changes between one laboratory's films no better than assuming none. In–Zn and In–Ga–Zn oxides read 0.45 to 0.75, and no oxide of Hf or Zr could be checked. Other temperatures are nearly unchecked, and the cold values can be much lower still, as Si₃N₄'s was at 100 K.", "at_300_k_w_per_m_k": 1.01, "along_x_y_and_z_at_300_k_w_per_m_k": [0.982, 1.02, 1.04], "by_temperature_w_per_m_k": {"100 K": 0.454, "150 K": 0.663, "200 K": 0.819, "250 K": 0.931, "300 K": 1.01, "400 K": 1.12, "500 K": 1.17, "600 K": 1.21}}, "dielectric_response": {"method": "Perturbation theory in r²SCAN+rVV10 by our DFT code, on a shifted 2×2×2 mesh, with the ions' part from the harmonic modes at Γ. One soft mode can dominate that part in a cell.", "known_error": "These weren't themselves checked against measurements. In 356 oxide cells both constants were a median 2% above those of a method in VASP, whose static constant erred by about 25% against measured oxides. That one was 1.6 to 1.8 times too high for five of nine films with much La or Zr, and only 0.4 to 0.6 of the four highest measured constants, those of Nb₂O₅, SrTa₂O₆, LaLuO₃ and a bismuth borate.", "electronic_dielectric_constant": 4.32, "static_dielectric_constant": 22.3, "mean_born_charges_e": {"Al": 3.16, "O": -2.41, "Ta": 5.97, "Zr": 5.12}}, "run_times": ["r²SCAN+rVV10 relaxation, perturbation theory with a field and Allen–Feldman sums in our DFT code (101 atoms): 523 s on 16 vCPUs (AMD EPYC)."]}